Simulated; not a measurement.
{"material": "FeB₄ on 6H-SiC(000-1)", "family": "contacts to silicon carbide", "design": {"semiconductor": "6H-SiC", "face": "(000-1)", "contact": "FeB4"}, "name": "FeB₄ on 6H-SiC(000-1)", "semiconductor": "6H-SiC", "semiconductor_face": "(000-1)", "contact": "FeB4", "contact_structure": "relaxed from COD 1512396", "contact_space_group": "Pnnm", "spin": "none, so any magnetic order is left out", "terminating_element": null, "segregated_element": null, "method": "Periodic cells of alternating semiconductor and contact, each with two interfaces and its own orientation of the contact, which takes the strain. The learned potential PET-MAD chose each cell's endings and arrangement. Our DFT code then relaxed all but the semiconductor's middle in r²SCAN (PAW, 480 eV). A barrier joins r²SCAN's Fermi level to the bulk's HSE06 band edges through the electrostatic potential in that middle, with spin–orbit coupling in the valence edge. It is the named face's, and the interface energy is the mean of that face's and the opposite one's. The interface energy is against the bulk semiconductor and the strained contact, whose strain energy is the learned potential's, at the chemical potentials given, which are in the middle of any range that is left free, and against the pure element for any added atoms. That with no reservoir has each cell at the potentials that favour it least, of those that the two crystals allow. A relaxation has settled once its forces are under 0.12 eV/Å and the next step promises under 0.03 eV, or once they are under 0.35 eV/Å and two steps have gained under 0.03 eV.", "check_against_measurements": {"summary": "This method failed its comparison with measurements on such contacts. Against 8 published barriers of cleanly laid or reacted contacts on bare 6H-SiC, it was 0.39 eV off (root mean square), and 0.18 eV too high on average. Seven more, on oxygen-covered 3C-SiC, were 0.71 eV too low. Over all 15, the difference between two contacts was 0.51 eV off, which is worse than the 0.41 eV of predicting none, and had the right sign in only 12 of 23 pairs that differ by 0.2 eV or more. Most compounds, and interface energies, are unchecked. The calculated gaps are 0.11 to 0.14 eV under the measured ones in Hara's thesis (Kyoto University). So these values are this method's, and aren't known to be a real contact's.", "properties": {}}, "notes": ["with one cell, the barrier is that of the arrangement found, and another search could give a different one", "on this polar face the barrier is rough, as the potential's slope in the semiconductor's middle is followed in a straight line to the face", "every interface is clean and at 0 K; the search lets the outer 3 to 4 Å of each crystal mix, which for a reactive metal can take up most or all of the contact, as that may be only 11 Å thick", "the search is short and can miss the lowest arrangement, and the barriers have no image lowering or band bending", "the k-mesh is shifted to leave out the zone's centre, so states at a band's very edge aren't sampled; a negative barrier means that the Fermi level lies in the band, and its size is rough", "VASP supplied the band edges' small steps from the k-mesh to the true extrema, and the spin–orbit shift", "the search could add or remove outer atoms, so the element that meets the contact needn't be the one that usually ends this face"], "electron_barrier_eV": 1.1, "hole_barrier_eV": 1.8, "hse06_band_gap_eV": 2.91, "interface_energy_J_per_m2": 2.1, "interface_energy_with_no_reservoir_J_per_m2": 2.71, "values_are": "means over the cells", "cells_without_a_result": 0, "barrier_standard_error_eV": 0.27, "barrier_standard_error_is": "from the 0.27 eV by which such a contact's cells usually scatter", "chemical_potentials_against_the_elements_eV": {"Si": -0.36, "C": -0.36, "Fe": -0.23, "B": -0.06}, "cells": [{"contact_face": "(100)", "contact_strains_percent": [2.6, 1.5], "area_angstrom2": 32.8, "formula": "C32B41Fe15Si36", "electron_barrier_eV": 1.1, "hole_barrier_eV": 1.8, "interface_energy_J_per_m2": 2.1, "rough_electron_barrier_at_the_opposite_face_eV": 0.1, "k_mesh": [6, 6, 1], "largest_force_eV_per_angstrom": 0.1, "relaxation_settled": true, "thickest_mixed_layer_angstrom": 0.0, "contact_atoms": 56, "contact_atoms_over_3.6_angstrom_from_the_semiconductors": 32, "structure_from_the_learned_potential": {"lattice_angstrom": [[6.153, 0.0, 0.0], [3.077, 5.329, 0.0], [1.472, 0.568, 34.501]], "species": ["B", "B", "Fe", "Fe", "B", "B", "B", "B", "B", "B", "B", "B", "Fe", "Fe", "Fe", "Fe", "Si", "Si", "Si", "Si", "C", "C", "C", "C", "Si", "Si", "Si", "Si", "C", "C", "C", "C", "Si", "Si", "Si", "Si", "C", "C", "C", "C", "Si", "Si", "Si", "Si", "C", "C", "C", "C", "Si", "Si", "Si", "Si", "C", "C", "C", "C", "Si", "Si", "Si", "Si", "C", "C", "C", "C", "Si", "Si", "Si", "Si", "C", "C", "C", "C", "Si", "Si", "Si", "Si", "C", "C", "C", "C", "Si", "Si", "Si", "Si", "B", "Fe", "Fe", "Fe", "B", "B", "B", "B", "B", "B", "B", "B", "Fe", "Fe", "B", "B", "B", "B", "B", "B", "B", "B", "Fe", "Fe", "B", "B", "B", "B", "B", "B", "B", "B", "Fe", "Fe", "B", "B", "B", "B", "B", "B"], "cartesian_positions_angstrom": [[3.074, 0.53, -15.032], [6.151, 0.518, -15.008], [6.152, 3.911, -14.308], [3.073, 3.918, -14.298], [3.075, 1.893, -13.606], [6.152, 1.906, -13.486], [4.598, 2.935, -13.233], [7.705, 2.934, -13.23], [3.076, 0.161, -13.012], [6.152, 0.21, -12.913], [4.62, 4.668, -12.683], [7.687, 4.667, -12.68], [4.499, 1.336, -12.186], [1.653, 1.336, -12.184], [6.152, 3.437, -11.916], [3.079, 3.556, -11.891], [7.688, 4.441, -10.376], [4.616, 4.441, -10.374], [6.151, 1.773, -10.368], [3.074, 1.797, -10.333], [4.615, 0.869, -9.796], [1.534, 0.868, -9.796], [6.152, 3.555, -9.744], [3.075, 3.56, -9.723], [4.616, 0.888, -7.864], [1.537, 0.888, -7.864], [6.153, 3.551, -7.856], [3.076, 3.559, -7.847], [6.153, 5.33, -7.265], [6.153, 0.005, -7.257], [4.615, 2.663, -7.258], [1.538, 2.663, -7.259], [0.001, 0.003, -5.342], [1.539, 2.664, -5.344], [6.154, 5.33, -5.345], [4.616, 2.664, -5.343], [4.615, 0.888, -4.73], [6.154, 3.553, -4.732], [1.54, 0.888, -4.73], [3.077, 3.553, -4.732], [4.615, 0.888, -2.831], [6.153, 3.553, -2.831], [1.538, 0.888, -2.831], [3.077, 3.553, -2.831], [3.077, 1.776, -2.204], [4.615, 4.441, -2.204], [6.153, 1.776, -2.204], [7.692, 4.441, -2.204], [3.077, 1.776, -0.317], [4.615, 4.441, -0.317], [6.153, 1.776, -0.317], [7.692, 4.441, -0.317], [0.0, 0.0, 0.307], [1.538, 2.664, 0.307], [6.153, 5.329, 0.307], [4.615, 2.664, 0.307], [0.0, 0.0, 2.2], [1.538, 2.664, 2.2], [6.153, 5.329, 2.2], [4.615, 2.664, 2.2], [3.077, 1.776, 2.831], [4.615, 4.441, 2.831], [6.153, 1.776, 2.831], [7.692, 4.441, 2.831], [3.075, 1.774, 4.717], [4.618, 4.442, 4.71], [6.152, 1.77, 4.712], [7.691, 4.44, 4.713], [4.615, 0.888, 5.361], [6.152, 3.543, 5.343], [1.534, 0.887, 5.363], [3.082, 3.554, 5.332], [6.152, 3.528, 7.214], [3.083, 3.561, 7.202], [4.624, 0.892, 7.248], [1.519, 0.893, 7.251], [6.147, 5.306, 7.811], [1.553, 2.682, 7.843], [9.22, 5.318, 7.888], [4.62, 2.668, 7.887], [6.182, 5.182, 9.623], [1.787, 2.822, 9.72], [4.285, 2.861, 9.758], [3.04, 5.166, 9.801], [1.222, 1.161, 10.636], [3.24, 1.433, 11.087], [4.818, 4.505, 11.282], [7.497, 4.486, 11.295], [7.582, 2.498, 11.942], [4.594, 2.589, 12.027], [3.013, 3.472, 12.242], [1.42, 0.83, 12.339], [4.623, 0.85, 12.364], [6.111, 3.468, 12.417], [2.99, 5.149, 12.718], [6.116, 5.175, 12.804], [2.97, 1.826, 13.528], [6.082, 1.799, 13.549], [6.092, 3.771, 14.281], [3.003, 3.781, 14.195], [3.01, 0.125, 14.592], [6.086, 0.102, 14.589], [4.535, 2.794, 14.641], [7.636, 2.799, 14.658], [1.464, 1.112, 15.0], [4.541, 1.115, 14.987], [4.547, 4.468, 15.746], [7.617, 4.478, 15.75], [4.541, 2.502, 16.492], [1.47, 2.502, 16.498], [1.469, 0.822, 16.831], [4.548, 0.828, 16.833], [6.086, 3.486, 16.893], [3.006, 3.487, 16.891], [6.083, 5.165, 17.223], [3.007, 5.166, 17.221], [6.089, 1.804, 17.958], [3.0, 1.803, 17.96], [6.087, 3.765, 18.743], [3.001, 3.766, 18.74], [3.008, 0.13, 19.067], [6.085, 0.131, 19.066], [4.546, 2.756, 19.139], [7.624, 2.741, 19.188]]}, "structure_relaxed_in_r2scan": {"lattice_angstrom": [[6.153, 0.0, 0.0], [3.077, 5.329, 0.0], [1.502, 0.488, 34.545]], "species": ["B", "B", "Fe", "Fe", "B", "B", "B", "B", "B", "B", "B", "B", "Fe", "Fe", "Fe", "Fe", "Si", "Si", "Si", "Si", "C", "C", "C", "C", "Si", "Si", "Si", "Si", "C", "C", "C", "C", "Si", "Si", "Si", "Si", "C", "C", "C", "C", "Si", "Si", "Si", "Si", "C", "C", "C", "C", "Si", "Si", "Si", "Si", "C", "C", "C", "C", "Si", "Si", "Si", "Si", "C", "C", "C", "C", "Si", "Si", "Si", "Si", "C", "C", "C", "C", "Si", "Si", "Si", "Si", "C", "C", "C", "C", "Si", "Si", "Si", "Si", "B", "Fe", "Fe", "Fe", "B", "B", "B", "B", "B", "B", "B", "B", "Fe", "Fe", "B", "B", "B", "B", "B", "B", "B", "B", "Fe", "Fe", "B", "B", "B", "B", "B", "B", "B", "B", "Fe", "Fe", "B", "B", "B", "B", "B", "B"], "cartesian_positions_angstrom": [[3.076, 0.576, -15.082], [6.154, 0.576, -15.079], [6.155, 3.967, -14.359], [3.074, 3.97, -14.352], [3.076, 1.95, -13.569], [6.154, 1.953, -13.564], [4.615, 2.968, -13.25], [7.692, 2.968, -13.247], [3.077, 0.213, -12.946], [6.154, 0.221, -12.945], [4.615, 4.693, -12.711], [7.694, 4.693, -12.709], [4.61, 1.354, -12.24], [1.544, 1.354, -12.239], [6.153, 3.54, -11.888], [3.08, 3.546, -11.882], [7.692, 4.428, -10.365], [4.615, 4.428, -10.364], [6.153, 1.774, -10.371], [3.077, 1.772, -10.372], [4.616, 0.854, -9.769], [1.538, 0.854, -9.768], [6.154, 3.537, -9.723], [3.076, 3.537, -9.725], [4.612, 0.883, -7.87], [1.538, 0.882, -7.869], [6.151, 3.552, -7.864], [3.077, 3.551, -7.866], [6.152, 5.327, -7.245], [6.151, -0.002, -7.249], [4.614, 2.659, -7.25], [1.538, 2.66, -7.255], [0.0, -0.001, -5.351], [1.538, 2.662, -5.356], [6.152, 5.329, -5.348], [4.614, 2.663, -5.351], [4.616, 0.887, -4.724], [6.154, 3.55, -4.725], [1.536, 0.888, -4.723], [3.074, 3.551, -4.724], [4.615, 0.888, -2.831], [6.153, 3.553, -2.831], [1.538, 0.888, -2.831], [3.077, 3.553, -2.831], [3.077, 1.776, -2.204], [4.615, 4.441, -2.204], [6.153, 1.776, -2.204], [7.692, 4.441, -2.204], [3.077, 1.776, -0.317], [4.615, 4.441, -0.317], [6.153, 1.776, -0.317], [7.692, 4.441, -0.317], [0.0, 0.0, 0.307], [1.538, 2.664, 0.307], [6.153, 5.329, 0.307], [4.615, 2.664, 0.307], [0.0, 0.0, 2.2], [1.538, 2.664, 2.2], [6.153, 5.329, 2.2], [4.615, 2.664, 2.2], [3.077, 1.776, 2.831], [4.615, 4.441, 2.831], [6.153, 1.776, 2.831], [7.692, 4.441, 2.831], [3.079, 1.776, 4.727], [4.619, 4.441, 4.72], [6.155, 1.772, 4.726], [7.693, 4.442, 4.722], [4.616, 0.888, 5.356], [6.155, 3.548, 5.337], [1.54, 0.886, 5.356], [3.082, 3.556, 5.328], [6.158, 3.529, 7.226], [3.086, 3.56, 7.21], [4.63, 0.894, 7.256], [1.526, 0.89, 7.26], [6.156, 5.307, 7.833], [1.552, 2.676, 7.832], [9.225, 5.321, 7.872], [4.624, 2.669, 7.864], [6.235, 5.206, 9.664], [1.823, 2.807, 9.709], [4.231, 2.903, 9.721], [3.062, 5.101, 9.788], [1.266, 1.117, 10.622], [3.29, 1.448, 11.161], [4.826, 4.461, 11.334], [7.529, 4.46, 11.322], [7.645, 2.475, 11.92], [4.702, 2.539, 11.976], [3.065, 3.402, 12.172], [1.493, 0.815, 12.309], [4.714, 0.832, 12.35], [6.143, 3.45, 12.427], [3.043, 5.094, 12.734], [6.167, 5.166, 12.796], [2.93, 1.807, 13.636], [6.192, 1.783, 13.582], [6.129, 3.74, 14.323], [3.048, 3.755, 14.222], [3.049, 0.08, 14.589], [6.125, 0.057, 14.566], [4.564, 2.756, 14.645], [7.669, 2.779, 14.707], [1.493, 1.078, 15.026], [4.585, 1.081, 14.979], [4.582, 4.438, 15.771], [7.652, 4.458, 15.783], [4.581, 2.494, 16.522], [1.503, 2.494, 16.552], [1.497, 0.806, 16.842], [4.583, 0.814, 16.839], [6.116, 3.478, 16.933], [3.044, 3.474, 16.924], [6.117, 5.158, 17.223], [3.042, 5.156, 17.224], [6.114, 1.78, 17.979], [3.042, 1.779, 17.976], [6.116, 3.736, 18.785], [3.042, 3.737, 18.779], [3.041, 0.106, 19.096], [6.116, 0.107, 19.096], [4.578, 2.714, 19.209], [7.657, 2.712, 19.211]]}}], "notes_on_the_results": {"notes": ["the search could add or remove atoms at the chemical potentials given, as if from a reservoir, and the interface energy includes what that gained; had the two crystals been their only source, with pure elements left over, the same cells would give 2.71 J/m², or less if those elements reacted in turn"]}, "run_times": ["structure search with the learned potential PET-MAD, 2 runs (124 to 196 atoms): 1,255 to 1,742 s each on 16 vCPUs (AMD EPYC).", "r²SCAN relaxation in our DFT code (124 atoms): 404 s on 16 vCPUs (Intel Xeon).", "r²SCAN single point in our DFT code (124 atoms): 351 s on 16 vCPUs (AMD EPYC)."]}